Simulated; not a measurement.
{"formula": "C12H16Cl2CuN4O8", "space_group": "P-1", "property": "electric field gradients and quadrupole couplings", "method": {"name": "r²SCAN+rVV10", "program": "dft", "known_error": "In our tests on 74 crystals, none a known magnet or with a U, 83 quadrupole couplings lay typically 10% from the measured ones, but small ones can be far off, and in four salts with nearly degenerate d orbitals Fe's Mössbauer splittings were mostly 1.6 to 3 times too large."}, "notes": ["The gradients are for atoms at rest. Vzz is the tensor's principal value of largest size. A coupling is the size of eQVzz/h, for the isotope's tabulated quadrupole moment Q (Stone, IAEA, INDC(NDS)-0833, 2021). A site's number counts its element's sites in the structure's order.", "The gradients are those of the magnetic state, whose order, uneven filling of the orbitals or slight distortion can give a site a gradient or an asymmetry that the structure's symmetry forbids. Where it makes a site's atoms differ, the largest is given. An NQR line leaves out the hyperfine field of that order, which would split it.", "Our tests had no ²H, and no ¹⁴N in a molecule. Where water or a CH₃, NH₃ or NH₄ group turns, a measured coupling is an average, and can be far smaller.", "The remaining notes are on the crystal's structure and ground state.", "Without a U, the gap in r²SCAN+rVV10 of a compound with moments on an open d shell can be several times too narrow.", "r²SCAN+rVV10 can choose the wrong magnetic order, or give one to a crystal that really has none."], "caution": "Some of these results are doubtful; see the notes after them.", "structure": {"cell": {"a": 7.564, "b": 7.759, "c": 7.763, "alpha": 106.01, "beta": 109.85, "gamma": 94.92}, "sites": [["N", "2i", 0.04, 0.8938, 0.7547], ["N", "2i", 0.1866, 0.2399, 0.1039], ["H", "2i", 0.0656, 0.6601, 0.2608], ["H", "2i", 0.112, 0.3323, 0.0565], ["H", "2i", 0.2103, 0.445, 0.6625], ["H", "2i", 0.3027, 0.0568, 0.8289], ["H", "2i", 0.3007, 0.2426, 0.0627], ["H", "2i", 0.3287, 0.9171, 0.5129], ["H", "2i", 0.3145, 0.4472, 0.3808], ["H", "2i", 0.3765, 0.2314, 0.369], ["Cu", "1a", 0, 0, 0], ["C", "2i", 0.0588, 0.7262, 0.4001], ["C", "2i", 0.0953, 0.3329, 0.5579], ["C", "2i", 0.1001, 0.246, 0.3781], ["C", "2i", 0.1906, 0.9482, 0.7153], ["C", "2i", 0.2052, 0.8683, 0.5394], ["C", "2i", 0.2584, 0.2998, 0.3172], ["O", "2i", 0.1662, 0.5928, -0.0052], ["O", "2i", 0.3167, 0.9045, 0.1613], ["O", "2i", 0.4456, 0.7109, 0.9605], ["O", "2i", 0.4648, 0.6733, 0.2596], ["Cl", "2i", 0.3498, 0.72, 0.0948]], "relaxed_in": "r²SCAN+rVV10", "starting_structure": "a measured one from the Crystallography Open Database"}, "values": {"sites": {"N1": {"Vzz_1e21_V_per_m2": -5.38, "asymmetry": 0.04, "isotope": "14N", "quadrupole_coupling_size_MHz": 2.66, "highest_NQR_line_MHz": 2.02}, "N2": {"Vzz_1e21_V_per_m2": -5.55, "asymmetry": 0.56, "isotope": "14N", "quadrupole_coupling_size_MHz": 2.74, "highest_NQR_line_MHz": 2.44}, "H1": {"Vzz_1e21_V_per_m2": 2.8, "asymmetry": 0.02, "isotope": "2H", "quadrupole_coupling_size_MHz": 0.194, "highest_NQR_line_MHz": 0.146}, "H2": {"Vzz_1e21_V_per_m2": 3.29, "asymmetry": 0.11, "isotope": "2H", "quadrupole_coupling_size_MHz": 0.228, "highest_NQR_line_MHz": 0.177}, "H3": {"Vzz_1e21_V_per_m2": 2.79, "asymmetry": 0.06, "isotope": "2H", "quadrupole_coupling_size_MHz": 0.193, "highest_NQR_line_MHz": 0.148}, "H4": {"Vzz_1e21_V_per_m2": 2.82, "asymmetry": 0.1, "isotope": "2H", "quadrupole_coupling_size_MHz": 0.195, "highest_NQR_line_MHz": 0.151}, "H5": {"Vzz_1e21_V_per_m2": 3.32, "asymmetry": 0.1, "isotope": "2H", "quadrupole_coupling_size_MHz": 0.23, "highest_NQR_line_MHz": 0.178}, "H6": {"Vzz_1e21_V_per_m2": 2.87, "asymmetry": 0.05, "isotope": "2H", "quadrupole_coupling_size_MHz": 0.198, "highest_NQR_line_MHz": 0.151}, "H7": {"Vzz_1e21_V_per_m2": 2.66, "asymmetry": 0.05, "isotope": "2H", "quadrupole_coupling_size_MHz": 0.184, "highest_NQR_line_MHz": 0.14}, "H8": {"Vzz_1e21_V_per_m2": 2.68, "asymmetry": 0.05, "isotope": "2H", "quadrupole_coupling_size_MHz": 0.185, "highest_NQR_line_MHz": 0.141}, "Cu": {"Vzz_1e21_V_per_m2": -5.9, "asymmetry": 0.35, "Vzz_axis": "at 89° to its shortest bond (to N)", "isotope": "63Cu", "quadrupole_coupling_size_MHz": 31.4, "highest_NQR_line_MHz": 16.0}, "C1": {"Vzz_1e21_V_per_m2": 4.08, "asymmetry": 0.01}, "C2": {"Vzz_1e21_V_per_m2": 2.98, "asymmetry": 0.18}, "C3": {"Vzz_1e21_V_per_m2": 2.75, "asymmetry": 0.91}, "C4": {"Vzz_1e21_V_per_m2": 3.04, "asymmetry": 0.95}, "C5": {"Vzz_1e21_V_per_m2": 3.02, "asymmetry": 0.04}, "C6": {"Vzz_1e21_V_per_m2": 2.78, "asymmetry": 0.4}, "O1": {"Vzz_1e21_V_per_m2": 19.7, "asymmetry": 0.02, "isotope": "17O", "quadrupole_coupling_size_MHz": 12.2, "highest_NQR_line_MHz": 3.66}, "O2": {"Vzz_1e21_V_per_m2": 19.8, "asymmetry": 0.06, "isotope": "17O", "quadrupole_coupling_size_MHz": 12.2, "highest_NQR_line_MHz": 3.67}, "O3": {"Vzz_1e21_V_per_m2": 19.7, "asymmetry": 0.04, "isotope": "17O", "quadrupole_coupling_size_MHz": 12.2, "highest_NQR_line_MHz": 3.65}, "O4": {"Vzz_1e21_V_per_m2": 19.4, "asymmetry": 0.03, "isotope": "17O", "quadrupole_coupling_size_MHz": 12.0, "highest_NQR_line_MHz": 3.6}, "Cl": {"Vzz_1e21_V_per_m2": -0.52, "asymmetry": 0.66, "isotope": "35Cl", "quadrupole_coupling_size_MHz": 1.02, "highest_NQR_line_MHz": 0.546}}}, "ground_state": {"method": "r²SCAN+rVV10", "program": "dft", "energy_above_hull_meV_per_atom": 565, "magnetic_order": "ferromagnetic", "kind_of_order_is_decided_in_this_method": false}, "notes_on_the_results": {"notes": ["By Löwdin's projections, Cu's d orbitals hold 9.34 electrons, and dxy + dx²−y² − (dxz + dyz)/2 − dz² is −0.54, with z along the axis of Vzz. These counts move charge from anions to cations, so they compare only between sites with like neighbours, and to about 0.03 electron. A positive imbalance makes Vzz more positive, but uneven p orbitals, which aren't counted, often outweigh it.", "Where the asymmetry is near 1, Vzz's sign and axis say little.", "The remaining notes are on the crystal's structure and ground state.", "Its volume ends 6% smaller than in the measured structure from which it began. The calculation leaves out thermal and zero-point expansion.", "The magnetic order is undecided, since the lowest states are too close to rank with confidence. The spins lie 7.6 Å or more apart and hardly couple, so they would be paramagnetic at all but the lowest temperatures."]}, "run_times": {"this_property": ["r²SCAN+rVV10 single point with electric field gradients (43 atoms, 120 k-points, spin-polarised): 71 s on 16 vCPUs (AMD EPYC).", "r²SCAN+rVV10 single point (43 atoms, 120 k-points, spin-polarised): 1.8 min on 16 vCPUs (AMD EPYC).", "Together these used 47 vCPU-minutes."]}}